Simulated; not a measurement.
{"formula": "Zr2NbTe6", "space_group": "C2/m", "property": "magnetic moments under pressure", "method": {"name": "r²SCAN+rVV10, from cells of slightly less and more volume with the shape and atoms relaxed, at 0 K", "program": "dft", "known_error": "In our tests of r²SCAN on three strongly magnetic metals, the net moment's fall with pressure was within 12% of the measured one in two of them, but three times too small in YFe₂, and in 29 crystals whose d ln m/d ln V was 1 or more, another meta-GGA found no magnetic order in half, and typically differed by a factor of two in the rest."}, "notes": ["Its molecules, chains or layers are only weakly bound to one another, so the modulus, and any slope per GPa, is rough.", "The values leave out spin–orbit coupling."], "caution": "The crystal's structure or ground state is in some doubt; see the notes after the results.", "values": {"log_moment_slope_with_log_volume": 2.23, "hydrostatic_bulk_modulus_GPa": 26.3}, "structure": {"cell": {"a": 17.919, "b": 3.869, "c": 8.335, "beta": 109.04}, "sites": [["Zr", "4i", 0.3353, 0, 0.6709], ["Nb", "2a", 0, 0, 0], ["Te", "4i", 0.1657, 0, 0.0736], ["Te", "4i", 0.1642, 0, 0.5871], ["Te", "4i", 0.4958, 0, 0.2452]], "relaxed_in": "r²SCAN+rVV10", "starting_structure": "a calculated one from the Alexandria database"}, "ground_state": {"method": "r²SCAN+rVV10", "program": "dft", "energy_above_hull_meV_per_atom": 48, "magnetic_order": "antiferromagnetic", "kind_of_order_is_decided_in_this_method": false}, "notes_on_the_results": {"notes": ["With 2% less and more volume (steps of 0.02 in ln V), and the shape and atoms relaxed, in the same magnetic order, the pressure changes by +0.58 and −0.47 GPa, which is a bulk modulus of 26.3 GPa. Each 1% of volume changes a by 0.44%, b by 0.22% and c by 0.45%, and the angles too.", "The integral of the spin density's size, which is 0.08 μB per atom, changes by −3.61% when squeezed and by +5.32% when stretched, so d ln m/d ln V is 2.23.", "The remaining notes are on the crystal's structure and ground state.", "The magnetic order is undecided, since the lowest states are too close to rank with confidence. Only some starts reach its moments, and DFT often gives such a metal moments that the real one lacks, so this one's may not be real."]}, "run_times": {"this_property": ["r²SCAN+rVV10 relaxation in a fixed cell, 9 runs (18 atoms, 168 k-points, spin-polarised): from 65 s (2 steps) to 1.8 min (4 steps) on 16 vCPUs, summing to 13 min."]}}